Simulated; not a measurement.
{"title": "The residual resistivity of Cu3Al (space group Pmmn) with a long-range order of 0.00", "composition, at.%": {"Al": 25.0, "Cu": 75.0}, "the perfect crystal": "Cu3Al (space group Pmmn), Pmmn (59)", "series": ["The residual resistivity of Cu3Al (space group Pmmn) as it loses its order", "The residual resistivity of aluminides with a long-range order of about 0"], "method": "The Kubo–Greenwood formula, summed by our own script on the levels and velocities of plane-wave PAW DFT in VASP 6.6.1, in r²SCAN, PBEsol and LDA, all on structures that PBEsol relaxed at 400 eV on 2×2×2 k-points. Each method has one self-consistent run on each cell, on 8 other inequivalent k-points, at 400 eV, with a Gaussian smearing of 0.1 eV and the PBE PAW datasets Al and Cu. The runs have no spin, and no moments were tried. A periodic cell conducts perfectly by itself, so each one's conductivity, as a mean over directions, was summed with an added scattering rate η of 0.1 to 0.5 eV (a Lorentzian's half width), and fitted to 1/(ρ + aη) + cη. The result is the cells' mean ρ, and the extrapolation is our own. The atoms are at rest, so it leaves out phonons, as well as grain boundaries, surfaces, spin–orbit coupling and localisation beyond the cell.", "structures found by": "Three supercells of different shapes each had 48 Al and 144 Cu sites. In each, 36 random atoms of each element swapped places. The long-range order is 1 less the shares of each element's sites that hold the other, so that 0 is random. Each cell was shaken and relaxed on the learned potential PET-MAD, and PBEsol then relaxed its atoms and its cell. The disorder is frozen in, and wasn't annealed. We didn't calculate whether the crystal would hold so much, or would hold it in this form, so a real film may instead have other defects, clusters or a second phase.", "our tests": "We compared about 680 of our results with about 3 defects for each 100 sites, in PBEsol, with the dilute limit by another method and program, which they needn't match exactly. In hosts with ample carriers, about 530 defects with no spin gave a median of 0.99 times that limit, with four fifths between 0.78 and 1.22 times, and all between 0.3 and 2.5. Another 70 weak scatterers, whose limit is under 5 µΩ·cm, gave 0.8 to 2.3 times, and 34 that were run with spin 0.2 to 1.9. In semimetals and other hosts with few carriers, 46 gave 0.1 to 3.3 times. That leaves out the cases that we call unresolved and ten whose guests lay in another place, and no larger amount was compared. The functionals share these errors, so their spread is no bound on them.", "lab check": "This method narrowly passed its lab check on crystals. r²SCAN (or PBEsol, for three with moments) was off by a factor of 1.32 on average, where our limit for passing is 1.35, against the measured residual resistivities of 21 crystals with 2 to 26% of vacancies or solutes. It gave 0.6 to 1.3 times the measured value, but 3.5 times for one nitride whose perfect crystal is unstable. It put in the right order all ten pairs that differ only in amount, and whose measured values differ by over 20%. None had interstitials or exchanged atoms, and none was of NiAl, TiN, Ru, Mo, Rh or Ir.", "doubts": ["Some of these results are doubtful; see the notes after them."], "results": {"r²SCAN": {"the residual resistivity, in µΩ·cm": 24.8, "the same from each cell alone, µΩ·cm": [29.3, 16.9, 28.2], "the same from η of 0.2 to 0.6 eV, µΩ·cm": 26.1, "states at the Fermi level, per eV and atom": 0.29, "the perfect crystal's states there": 0.29, "energy over the perfect crystal, eV per atom": 0.066}, "PBEsol": {"the residual resistivity, in µΩ·cm": 23.7, "the same from each cell alone, µΩ·cm": [28.5, 16.1, 26.4], "the same from η of 0.2 to 0.6 eV, µΩ·cm": 24.9, "states at the Fermi level, per eV and atom": 0.3, "the perfect crystal's states there": 0.31, "energy over the perfect crystal, eV per atom": 0.069}, "LDA": {"the residual resistivity, in µΩ·cm": 23.2, "the same from each cell alone, µΩ·cm": [28.2, 15.8, 25.7], "the same from η of 0.2 to 0.6 eV, µΩ·cm": 24.4, "states at the Fermi level, per eV and atom": 0.3, "the perfect crystal's states there": 0.31, "energy over the perfect crystal, eV per atom": 0.075}}, "the methods' range, as % of their mean": 7, "each element's rough share of the states at the Fermi level within the atoms' spheres, in r²SCAN, %": {"Al": 10, "Cu": 90}, "the relaxed cells, in PBEsol": {"density, g/cm³": 7.48, "the perfect crystal's density, g/cm³": 7.58, "swelling over the perfect crystal with as many sites, % by volume (unsure by 0.5 points or more)": 1.4, "the largest principal strain of any cell against the perfect crystal, at equal volumes, % (unsure by up to 2 points)": 0.5, "rms move of the atoms from their sites, Å": 0.08, "shortest and typical distance from an atom of the first element to the nearest of the second, Å": {"Al–Al": [2.58, 2.66], "Al–Cu": [2.43, 2.49], "Cu–Cu": [2.47, 2.53]}}, "the first cell": {"vectors, Å": [[-8.42, -10.345, 0.005], [-8.382, 5.146, -8.9], [8.402, -5.153, -8.922]], "atoms, Å": [["Al", -8.5, -2.66, -10.42], ["Al", -6.36, -1.3, -9.62], ["Al", -6.31, -3.87, -5.19], ["Al", 2.19, -8.92, -9.71], ["Al", -6.28, 2.67, -7.45], ["Al", -6.4, -0.04, -7.35], ["Al", -2.01, -10.27, -11.8], ["Al", -4.25, -9.01, -12.66], ["Al", -2.1, -6.66, -9.64], ["Al", -4.21, -9.01, -8.11], ["Al", -4.23, -6.38, -7.95], ["Al", -12.67, -5.19, -10.32], ["Al", -10.43, -5.2, -11.91], ["Al", -4.21, -6.45, -3.69], ["Al", -4.24, -5.27, -10.43], ["Al", -4.25, -2.61, -10.33], ["Al", -4.08, -3.99, -12.75], ["Al", -4.18, -1.28, -12.63], ["Al", -2.05, -3.89, -9.55], ["Al", -2.09, -1.2, -9.6], ["Al", -1.93, -1.34, -14.16], ["Al", -4.1, -0.1, -6.0], ["Al", -10.66, -7.84, -7.51], ["Al", -10.51, -6.39, -5.27], ["Al", -10.41, -7.83, -3.01], ["Al", -4.18, -12.85, -10.43], ["Al", -4.18, 1.31, -3.79], ["Al", -8.48, -5.33, -14.75], ["Al", -0.07, -9.09, -8.15], ["Al", 0.05, -6.4, -7.98], ["Al", -6.3, -3.85, -14.17], ["Al", 0.01, -5.25, -10.44], ["Al", 2.16, -5.29, -11.95], ["Al", -0.05, -3.82, -12.74], ["Al", 2.1, -3.83, -9.53], ["Al", -6.4, 0.1, -11.93], ["Al", -8.31, -10.33, -10.53], ["Al", -6.39, -6.56, -9.73], ["Al", -8.36, -9.12, -8.12], ["Al", -8.48, -6.33, -8.1], ["Al", -6.33, -9.04, -5.18], ["Al", -0.01, -0.1, -1.49], ["Al", 0.03, -12.87, -10.35], ["Al", -6.17, -6.48, -0.69], ["Al", 4.17, -5.2, -6.06], ["Al", -2.0, -12.98, -7.4], ["Al", -4.28, -12.88, -5.77], ["Al", -4.27, -11.61, -8.12], ["Cu", -4.23, -10.31, -14.87], ["Cu", -10.5, -2.57, -7.42], ["Cu", -4.2, -7.74, -14.88], ["Cu", -10.55, -5.12, -7.43], ["Cu", -12.62, -3.85, -8.14], ["Cu", -12.56, -1.31, -8.14], ["Cu", -2.11, -8.99, -14.12], ["Cu", -2.12, -6.44, -14.13], ["Cu", -8.4, -5.2, -10.4], ["Cu", -6.27, -2.58, -11.89], ["Cu", -6.28, -5.17, -11.92], ["Cu", -8.36, -3.89, -12.64], ["Cu", -0.02, -6.46, -3.73], ["Cu", -6.32, -3.91, -9.67], ["Cu", -8.42, -5.11, -5.92], ["Cu", -6.31, -2.61, -7.43], ["Cu", -8.41, -2.56, -5.94], ["Cu", -6.34, -5.15, -7.43], ["Cu", -8.43, -3.84, -8.16], ["Cu", -8.44, -1.31, -8.18], ["Cu", -6.29, -1.33, -5.21], ["Cu", 0.08, -10.33, -10.36], ["Cu", -6.31, -2.6, -2.99], ["Cu", 0.01, -7.78, -10.37], ["Cu", -6.31, -5.17, -2.95], ["Cu", 0.01, -9.01, -12.62], ["Cu", -0.02, -6.45, -12.66], ["Cu", 2.09, -6.39, -9.66], ["Cu", -8.44, -0.04, -5.95], ["Cu", 0.06, -2.62, -14.93], ["Cu", -8.42, 1.27, -8.19], ["Cu", -8.41, 3.84, -8.17], ["Cu", -6.27, 1.27, -5.21], ["Cu", -6.28, -11.64, -14.11], ["Cu", -4.19, -10.33, -10.38], ["Cu", -2.11, -7.76, -11.91], ["Cu", -4.23, -7.77, -10.36], ["Cu", -4.2, -6.49, -12.65], ["Cu", -2.1, -9.11, -9.62], ["Cu", -4.21, -10.33, -5.88], ["Cu", -2.12, -7.75, -7.38], ["Cu", -4.21, -7.75, -5.88], ["Cu", -2.14, -10.37, -7.39], ["Cu", -2.12, -9.05, -5.19], ["Cu", -2.1, -6.45, -5.19], ["Cu", -2.12, -7.75, -3.01], ["Cu", -12.57, -2.61, -10.38], ["Cu", -4.21, -9.05, -3.67], ["Cu", -10.53, -3.91, -9.64], ["Cu", -10.51, -1.31, -9.65], ["Cu", -2.13, -2.59, -11.83], ["Cu", -2.08, -5.19, -11.84], ["Cu", -4.19, -5.13, -5.86], ["Cu", -2.1, -2.58, -7.38], ["Cu", -4.19, -2.61, -5.93], ["Cu", -2.09, -5.16, -7.38], ["Cu", -4.2, -3.88, -8.15], ["Cu", -4.23, -1.29, -8.18], ["Cu", -2.11, -3.86, -5.17], ["Cu", -2.06, -1.33, -5.18], ["Cu", -4.16, -5.14, -1.47], ["Cu", -2.1, -2.59, -2.96], ["Cu", -4.17, -2.54, -1.5], ["Cu", -2.1, -5.16, -2.98], ["Cu", -4.19, -3.86, -3.67], ["Cu", -4.16, -1.32, -3.72], ["Cu", -2.11, -3.87, -0.76], ["Cu", -2.11, -1.31, -0.77], ["Cu", -4.21, -5.18, -14.92], ["Cu", -2.09, -2.61, -16.39], ["Cu", -4.16, -2.58, -14.88], ["Cu", -10.5, -0.02, -7.46], ["Cu", 4.21, -9.02, -8.19], ["Cu", 4.19, -6.44, -8.24], ["Cu", -2.08, -3.9, -14.2], ["Cu", -4.22, 0.0, -10.42], ["Cu", -10.51, -7.81, -11.87], ["Cu", -4.19, 2.56, -10.37], ["Cu", -2.07, -0.03, -11.9], ["Cu", -4.19, 1.27, -12.58], ["Cu", -12.59, -6.46, -12.53], ["Cu", -2.08, 1.27, -9.69], ["Cu", -10.52, -6.47, -9.66], ["Cu", -12.61, -7.76, -5.95], ["Cu", -2.06, -0.03, -7.42], ["Cu", -4.26, 1.24, -8.19], ["Cu", -12.62, -6.46, -8.16], ["Cu", -10.49, -9.07, -5.22], ["Cu", 4.2, -5.11, -10.42], ["Cu", -2.1, -0.03, -3.0], ["Cu", -4.13, -11.62, -12.63], ["Cu", 6.31, -3.87, -9.68], ["Cu", -2.09, -11.65, -9.61], ["Cu", 2.11, -7.73, -7.45], ["Cu", -0.03, -7.78, -5.91], ["Cu", 2.07, -10.31, -7.44], ["Cu", 2.09, -6.43, -5.2], ["Cu", 2.12, -2.64, -11.89], ["Cu", 0.0, -2.6, -10.4], ["Cu", 0.06, -1.31, -12.65], ["Cu", 2.11, -1.31, -9.68], ["Cu", -0.01, -5.11, -5.87], ["Cu", 2.1, -2.55, -7.36], ["Cu", 0.0, -2.57, -5.92], ["Cu", 2.1, -5.13, -7.39], ["Cu", 0.01, -3.86, -8.12], ["Cu", 0.03, -1.31, -8.17], ["Cu", 2.07, -3.84, -5.19], ["Cu", -6.35, -11.6, -5.16], ["Cu", -8.43, -0.03, -10.39], ["Cu", 2.1, -2.54, -2.98], ["Cu", -8.39, 2.52, -10.39], ["Cu", -0.05, -3.84, -3.71], ["Cu", 0.0, -1.3, -3.71], ["Cu", -6.31, 1.27, -9.64], ["Cu", -6.3, 3.85, -9.66], ["Cu", -6.33, -7.8, -11.91], ["Cu", -8.44, -7.8, -10.37], ["Cu", -6.25, -10.38, -11.92], ["Cu", -8.4, -9.09, -12.67], ["Cu", -8.38, -6.55, -12.58], ["Cu", -6.29, -9.09, -9.66], ["Cu", 0.01, -0.03, -5.92], ["Cu", -6.34, -7.72, -7.42], ["Cu", -8.46, -7.73, -5.97], ["Cu", -6.3, -10.34, -7.4], ["Cu", -6.33, -6.45, -5.2], ["Cu", -6.32, -7.75, -2.95], ["Cu", -6.32, -10.33, -2.96], ["Cu", -8.39, -9.08, -3.71], ["Cu", -8.4, -6.47, -3.73], ["Cu", -6.33, -9.04, -0.74], ["Cu", -8.36, -10.37, -14.88], ["Cu", -6.3, -7.75, -16.31], ["Cu", -8.37, -7.84, -14.82], ["Cu", -14.69, -5.15, -7.44], ["Cu", -8.37, -9.1, -17.08], ["Cu", 0.02, -11.63, -8.14], ["Cu", -6.3, -9.07, -14.13], ["Cu", -6.29, -6.48, -14.11], ["Cu", 6.31, -5.19, -7.49], ["Cu", 4.25, -3.82, -8.17], ["Cu", -2.11, 1.24, -14.12], ["Cu", -10.53, -6.56, -14.06]]}, "notes_on_the_results": {"doubts": ["In r²SCAN, PBEsol and LDA the cells differ so much that the value is over 15% unsure."]}, "run_times": ["relaxations with the learned potential PET-MAD, and not DFT, 4 runs (192 atoms): 27 to 43 s each on 4 vCPUs (AMD EPYC, Intel Xeon).", "PBEsol relaxation, in VASP, 4 runs (192 atoms): 1,410 to 2,389 s each on 32 vCPUs (AMD EPYC, Intel Xeon).", "r²SCAN single point with optical matrix elements, in VASP, 6 runs (192 atoms): 1,990 to 3,888 s each on 32 vCPUs (AMD EPYC, Intel Xeon).", "PBEsol single point with optical matrix elements, in VASP, 6 runs (192 atoms): 1,241 to 3,114 s each on 32 vCPUs (AMD EPYC, Intel Xeon).", "LDA single point with optical matrix elements, in VASP, 6 runs (192 atoms): 1,173 to 2,552 s each on 32 vCPUs (AMD EPYC, Intel Xeon)."]}